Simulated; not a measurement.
{"formula": "AgAu4Zn", "space_group": "C2/m", "property": "orbital make-up of the electronic states", "method": {"name": "r²SCAN, with Löwdin's projections of the states", "program": "our DFT code", "known_error": "In our tests on 61 crystals, our DFT code and VASP agreed within 0.05 eV on a centre and 1 point on a share nine times in ten, but another choice of orbitals often changes a share by 10 to 60% of itself, and typically moves a centre by 0.1 eV, or by 0.3 for an early metal's d and 0.7 for a metal's p."}, "notes": ["Our DFT code projects the states on free atoms' orbitals, made orthogonal by Löwdin's method, and our own script averages over energy, so counts and shares are approximate.", "A shell's centre is the mean energy of the middle 80% of its filled states, over all its element's atoms, and its marks are the means around their 10% and 90% points. Its count includes its share of the bonds, so a formally empty shell has one too.", "In our tests against measurement (in arXiv:1505.05245 and arXiv:2007.11150), r²SCAN put the d states of Zn and Cd 1.6 to 3.2 eV too high.", "Energies are from the Fermi level, and states are counted down to −12 eV, or −17 for Zn 3d. A shell may have gaps between its marks, so its centre is a mean and needn't be a level. Weight in a distant band can pull a mark far out, and the centre too.", "Densities of states are of both spins, and are converged to about 5%, except beside narrow peaks and in dips. Those at the Fermi level are averaged over about 0.1 eV, so beside a steep edge they take in its tail.", "These states are calculated without spin–orbit coupling, which would split Au 5d."], "caution": "Some of these results are doubtful; see the notes after them.", "structure": {"cell": {"a": 4.944, "b": 8.824, "c": 4.909, "beta": 108.34}, "sites": [["Ag", "2a", 0, 0, 0], ["Au", "4g", 0, 0.339, 0], ["Au", "4h", 0, 0.1645, 0.5], ["Zn", "2d", 0, 0.5, 0.5]], "relaxed_in": "r²SCAN", "starting_structure": "a calculated one from the Alexandria database"}, "values": {"filled_shells": {"Ag 4d": {"electrons_per_atom": 9.9, "centre_eV": -4.82, "lower_mark_eV": -6.5, "upper_mark_eV": -3.1}, "Au 5d": {"electrons_per_atom": 9.8, "centre_eV": -4.52, "lower_mark_eV": -6.5, "upper_mark_eV": -2.7}, "Zn 3d": {"electrons_per_atom": 10.0, "centre_eV": -7.74, "lower_mark_eV": -7.9, "upper_mark_eV": -6.9}}, "states_at_the_fermi_level_per_eV_per_atom": 0.26, "mean_states_per_eV_per_atom_in_ranges_from_the_fermi_level": {"−1.5 to 0 eV": 0.27, "−0.3 to 0 eV": 0.27, "0 to 0.3 eV": 0.26, "0 to 1.5 eV": 0.26}, "shares_at_the_fermi_level_percent": {"Au 5d": 20, "Ag 4d": 3, "the rest": 77}, "states_at_the_fermi_level_per_eV_per_atom_of_its_element": {"Ag 4d": 0.045, "Au 5d": 0.079, "Zn 3d": 0.005}}, "ground_state": {"method": "r²SCAN", "program": "our DFT code", "energy_above_hull_meV_per_atom": 28, "magnetic_order": "none"}, "notes_on_the_results": {"notes": ["Within 1.5 eV of the Fermi level the density of states, per eV and atom and averaged over about 0.1 eV, is highest (0.29) at −1.00 eV. Within 1.5 eV of the Fermi level it is lowest (0.22) at the upper end of that range.", "The rest of the states lies in shells that aren't named, such as most elements' outer s, or in no orbital, as between the atoms. At the Fermi level it is so large that the named shells are a poor description. Most metals' empty p shells aren't projected on, so their neighbours' counts and shares take in part of that weight."]}, "run_times": {"this_property": ["Our DFT code, r²SCAN single point with density of states (6 atoms, 648 k-points, 3,584-point k-mesh for the density of states): 29 s on 16 vCPUs (AMD EPYC)."]}}